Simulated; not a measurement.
{"formula": "C10H18Cl2O2", "space_group": "P2_1", "property": "electric field gradients and quadrupole couplings", "method": {"name": "r²SCAN+rVV10", "program": "dft", "known_error": "In our tests on 74 crystals, 83 quadrupole couplings of various elements lay typically 10% from the measured ones, and within 25% four times in five, though small ones can be far off."}, "notes": ["The gradients are for atoms at rest. Vzz is the tensor's principal value of largest size. A coupling is the size of eQVzz/h, for the isotope's tabulated quadrupole moment Q (Stone, IAEA, INDC(NDS)-0833, 2021). A site's number counts its element's sites in the structure's order.", "Our tests had no ²H. Where water or a CH₃, NH₃ or NH₄ group turns, a measured coupling is an average, and can be far smaller.", "The remaining notes are on the crystal's structure and ground state.", "In a crystal of molecules, the gap in r²SCAN+rVV10 was typically 35 to 45% narrower than by G₀W₀ in our tests."], "caution": "Some of these results are doubtful; see the notes after them.", "values": {"sites": {"C1": {"Vzz_1e21_V_per_m2": 3.81, "asymmetry": 0.03}, "C2": {"Vzz_1e21_V_per_m2": 0.38, "asymmetry": 0.14}, "C3": {"Vzz_1e21_V_per_m2": 0.68, "asymmetry": 0.98}, "C4": {"Vzz_1e21_V_per_m2": -0.32, "asymmetry": 0.49}, "C5": {"Vzz_1e21_V_per_m2": 0.54, "asymmetry": 0.7}, "C6": {"Vzz_1e21_V_per_m2": 3.46, "asymmetry": 0.45}, "C7": {"Vzz_1e21_V_per_m2": -0.72, "asymmetry": 0.82}, "C8": {"Vzz_1e21_V_per_m2": 4.69, "asymmetry": 0.23}, "C9": {"Vzz_1e21_V_per_m2": 1.0, "asymmetry": 0.69}, "C10": {"Vzz_1e21_V_per_m2": 4.31, "asymmetry": 0.27}, "H1": {"Vzz_1e21_V_per_m2": 2.79, "asymmetry": 0.02, "isotope": "2H", "quadrupole_coupling_size_MHz": 0.193, "highest_NQR_line_MHz": 0.146}, "H2": {"Vzz_1e21_V_per_m2": 3.52, "asymmetry": 0.18, "isotope": "2H", "quadrupole_coupling_size_MHz": 0.243, "highest_NQR_line_MHz": 0.193}, "H3": {"Vzz_1e21_V_per_m2": 3.17, "asymmetry": 0.18, "isotope": "2H", "quadrupole_coupling_size_MHz": 0.219, "highest_NQR_line_MHz": 0.174}, "H4": {"Vzz_1e21_V_per_m2": 2.74, "asymmetry": 0.04, "isotope": "2H", "quadrupole_coupling_size_MHz": 0.189, "highest_NQR_line_MHz": 0.144}, "H5": {"Vzz_1e21_V_per_m2": 2.64, "asymmetry": 0.03, "isotope": "2H", "quadrupole_coupling_size_MHz": 0.182, "highest_NQR_line_MHz": 0.138}, "H6": {"Vzz_1e21_V_per_m2": 2.83, "asymmetry": 0.03, "isotope": "2H", "quadrupole_coupling_size_MHz": 0.196, "highest_NQR_line_MHz": 0.148}, "H7": {"Vzz_1e21_V_per_m2": 2.75, "asymmetry": 0.03, "isotope": "2H", "quadrupole_coupling_size_MHz": 0.19, "highest_NQR_line_MHz": 0.144}, "H8": {"Vzz_1e21_V_per_m2": 2.62, "asymmetry": 0.04, "isotope": "2H", "quadrupole_coupling_size_MHz": 0.181, "highest_NQR_line_MHz": 0.138}, "H9": {"Vzz_1e21_V_per_m2": 2.85, "asymmetry": 0.02, "isotope": "2H", "quadrupole_coupling_size_MHz": 0.197, "highest_NQR_line_MHz": 0.149}, "H10": {"Vzz_1e21_V_per_m2": 2.8, "asymmetry": 0.03, "isotope": "2H", "quadrupole_coupling_size_MHz": 0.193, "highest_NQR_line_MHz": 0.146}, "H11": {"Vzz_1e21_V_per_m2": 2.79, "asymmetry": 0.04, "isotope": "2H", "quadrupole_coupling_size_MHz": 0.193, "highest_NQR_line_MHz": 0.147}, "H12": {"Vzz_1e21_V_per_m2": 2.8, "asymmetry": 0.02, "isotope": "2H", "quadrupole_coupling_size_MHz": 0.193, "highest_NQR_line_MHz": 0.146}, "H13": {"Vzz_1e21_V_per_m2": 2.76, "asymmetry": 0.02, "isotope": "2H", "quadrupole_coupling_size_MHz": 0.191, "highest_NQR_line_MHz": 0.144}, "H14": {"Vzz_1e21_V_per_m2": 2.65, "asymmetry": 0.03, "isotope": "2H", "quadrupole_coupling_size_MHz": 0.183, "highest_NQR_line_MHz": 0.139}, "H15": {"Vzz_1e21_V_per_m2": 2.69, "asymmetry": 0.02, "isotope": "2H", "quadrupole_coupling_size_MHz": 0.186, "highest_NQR_line_MHz": 0.141}, "H16": {"Vzz_1e21_V_per_m2": 2.73, "asymmetry": 0.04, "isotope": "2H", "quadrupole_coupling_size_MHz": 0.189, "highest_NQR_line_MHz": 0.143}, "H17": {"Vzz_1e21_V_per_m2": 2.74, "asymmetry": 0.06, "isotope": "2H", "quadrupole_coupling_size_MHz": 0.189, "highest_NQR_line_MHz": 0.145}, "H18": {"Vzz_1e21_V_per_m2": 2.77, "asymmetry": 0.03, "isotope": "2H", "quadrupole_coupling_size_MHz": 0.191, "highest_NQR_line_MHz": 0.145}, "O1": {"Vzz_1e21_V_per_m2": -17.0, "asymmetry": 0.79, "isotope": "17O", "quadrupole_coupling_size_MHz": 10.5, "highest_NQR_line_MHz": 2.88}, "O2": {"Vzz_1e21_V_per_m2": -16.0, "asymmetry": 0.99, "isotope": "17O", "quadrupole_coupling_size_MHz": 9.9, "highest_NQR_line_MHz": 2.63}, "Cl1": {"Vzz_1e21_V_per_m2": 36.0, "asymmetry": 0.02, "Vzz_axis": "towards a neighbouring C", "isotope": "35Cl", "quadrupole_coupling_size_MHz": 71.1, "highest_NQR_line_MHz": 35.6}, "Cl2": {"Vzz_1e21_V_per_m2": 33.9, "asymmetry": 0.04, "Vzz_axis": "towards a neighbouring C", "isotope": "35Cl", "quadrupole_coupling_size_MHz": 67.0, "highest_NQR_line_MHz": 33.5}}}, "structure": {"cell": {"a": 7.584, "b": 7.839, "c": 9.222, "beta": 93.8}, "sites": [["C", "2a", 0.0249, 0, 0.2263], ["C", "2a", 0.0819, 0.9115, 0.3678], ["C", "2a", 0.0983, 0.306, 0.3044], ["C", "2a", 0.1324, 0.1622, 0.1979], ["C", "2a", 0.1725, 0.5398, 0.7793], ["C", "2a", 0.1907, 0.4714, 0.2679], ["C", "2a", 0.3311, 0.1312, 0.1957], ["C", "2a", 0.3912, 0.4429, 0.2553], ["C", "2a", 0.424, 0.2947, 0.1543], ["C", "2a", 0.4782, 0.6073, 0.2109], ["H", "2a", 0.0036, 0.3015, 0.6178], ["H", "2a", -0.0077, 0.4241, 0.9787], ["H", "2a", 0.0968, 0.659, 0.1366], ["H", "2a", 0.0423, 0.8348, 0.6942], ["H", "2a", 0.0859, 0.2036, 0.0882], ["H", "2a", 0.072, 0.9961, 0.4609], ["H", "2a", 0.1451, 0.2674, 0.4141], ["H", "2a", 0.1739, 0.5654, 0.3538], ["H", "2a", 0.2183, 0.8677, 0.368], ["H", "2a", 0.2075, 0.6139, 0.6851], ["H", "2a", 0.2115, 0.6119, 0.8776], ["H", "2a", 0.2471, 0.4208, 0.7804], ["H", "2a", 0.3567, 0.031, 0.1175], ["H", "2a", 0.3732, 0.3354, 0.0454], ["H", "2a", 0.3857, 0.0891, 0.3026], ["H", "2a", 0.4216, 0.6469, 0.1044], ["H", "2a", 0.4615, 0.7081, 0.2902], ["H", "2a", 0.434, 0.7757, 0.8491], ["O", "2a", 0.0581, 0.878, 0.1134], ["O", "2a", 0.1143, 0.5346, 0.133], ["Cl", "2a", 0.2884, 0.0839, 0.805], ["Cl", "2a", 0.4829, 0.3922, 0.4392]], "relaxed_in": "r²SCAN+rVV10", "starting_structure": "a measured one from the Crystallography Open Database"}, "ground_state": {"method": "r²SCAN+rVV10", "program": "dft", "energy_above_hull_meV_per_atom": 111, "magnetic_order": "none"}, "notes_on_the_results": {"notes": ["By Löwdin's projections, Cl1's p orbital along the axis of Vzz holds 1.28 electrons, and the two across it 1.96 each on average; Cl2's p orbital along the axis of Vzz holds 1.32 electrons, and the two across it 1.96 each on average. These counts move charge from anions to cations, so they compare only between sites with like neighbours, and to about 0.03 electron. In our tests such counts followed large changes of a gradient, but not always those of about 10%.", "Where the asymmetry is near 1, Vzz's sign and axis say little.", "The remaining notes are on the crystal's structure and ground state.", "Its volume ends 8% smaller than in the measured structure from which it began. The calculation leaves out thermal and zero-point expansion."]}, "run_times": {"this_property": ["r²SCAN+rVV10 single point with electric field gradients (64 atoms, 72 k-points): 32 s on 16 vCPUs (Intel Xeon).", "r²SCAN+rVV10 single point (64 atoms, 72 k-points): 50 s on 16 vCPUs (Intel Xeon).", "Together these used 22 vCPU-minutes."]}}